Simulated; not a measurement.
{"formula": "Fe2Mo3O8", "space_group": "Cmc2_1", "property": "refractive index and optical absorption", "method": {"name": "r²SCAN+U by independent particles, moved to HSE06's gap, without excitons, local fields, phonons or spin–orbit coupling", "program": "dft", "known_error": "We have no test on magnets, and in our tests on 54 other crystals with direct gaps over 1.2 eV, it missed the refractive index measured below the gap by 3% on average."}, "notes": ["Those differ slightly, which adds to the error of any difference between the runs, and can by itself fail a check.", "In a magnet one shift for all transitions is crude, and those within an ion's own shell, which colour many such crystals, are missing.", "The onsets share the error of HSE06's gap. In our tests on 44 magnetic insulators of 3d metals, HSE06 missed the measured gap, mostly an edge of absorption, by 0.7 eV on average, and was usually too wide.", "Coordinates of k are in the reciprocal axes of the conventional cell.", "The remaining notes are on the crystal's structure and ground state.", "In our tests on oxides, the gap in r²SCAN with a U missed measured ones by 0.5 eV on average, and was about as often too wide as too narrow.", "r²SCAN+U can choose the wrong magnetic order, or give one to a crystal that really has none.", "With a U, an order of the d orbitals can distort a crystal far more than it really does.", "A U works against bonds between atoms of Mo or W, and favours moments in their place: in our tests with r²SCAN, it removed the pairs of MoO₂'s measured structure, and took the real La₂Mo₂O₇ from 9 to 67 meV per atom above the hull. This crystal has such bonds, so its energy above the hull is probably too high."], "caution": "Some of these results are doubtful; see the notes after them.", "structure": {"cell": {"a": 5.778, "b": 10.014, "c": 10.13}, "sites": [["Fe", "4a", 0, 0.1684, 0], ["Fe", "4a", 0, 0.1685, 0.4403], ["Mo", "4a", 0, 0.3548, 0.7371], ["Mo", "8b", 0.2182, 0.4275, 0.2373], ["O", "4a", 0, 0.0152, 0.8528], ["O", "4a", 0, 0.1654, 0.6345], ["O", "4a", 0, 0.3333, 0.1218], ["O", "4a", 0, 0.4996, 0.3775], ["O", "8b", 0.2342, 0.2449, 0.8471], ["O", "8b", 0.2496, 0.0826, 0.1229]], "relaxed_in": "r²SCAN+U (U = 2.5 eV on Fe and 2.7 eV on Mo)", "starting_structure": "a measured one from the Crystallography Open Database"}, "values": {"refractive_index_at_long_wavelengths": 2.67, "electronic_permittivity": 7.12, "refractive_index_at_589_nm": 3.02, "refractive_index_at_589_nm_by_polarisation": {"along a": 3.12, "along b": 3.28, "along c": 2.64}, "birefringence_at_long_wavelengths": 0.482, "birefringence_at_589_nm": 0.641, "abbe_number": null, "onset_of_direct_absorption_at_1_per_μm_eV": 1.99, "onset_above_band_gap_eV": 0.04, "onset_of_direct_absorption_at_10_per_μm_eV": 2.93, "direct_absorption_at_589_nm_per_μm": 3.9, "efficiency_of_an_ideal_solar_cell_0.5_μm_thick_by_direct_absorption_percent": 21.1}, "measured": ["The measured optical gap is 1 eV, taken as a direct gap, at room temperature, from a Tauc plot of absorption, on a single crystal, taken here to be of the form with space group P6_3mc (Park et al., arXiv:2203.02402, 2022).", "A measured optical gap includes the effect of vibrations, which usually narrow it, by as much as 1 eV in the widest gaps. The exciton's binding lowers it too, and only some calculations include that. It can lie above a calculated one where the gap is indirect or forbidden, or where it is read from a Tauc plot, which depends on the kind of transition that is assumed.", "Measured on Fe2Mo3O8 (hexagonal polar, P63mc): electronic permittivity 5.8 (single crystal, along c, 5 K, infrared reflectivity).", "Measured on Fe2Mo3O8 (hexagonal polar, P63mc): electronic permittivity 7.6 (single crystal, in the basal plane, 5 K, infrared reflectivity)."], "ground_state": {"method": "r²SCAN+U", "program": "dft", "energy_above_hull_meV_per_atom": 94, "magnetic_order": "antiferromagnetic"}, "notes_on_the_results": {"notes": ["Every transition is moved up by 0.41 eV, which makes the least direct gap 1.98 eV, as in HSE06. The band gap in HSE06 is 1.95 eV, and without phonons nothing is absorbed between the two.", "The transition across r²SCAN+U's least direct gap, at a point near k = (0.22, 0, 0), is weak: its Kane energy 2|p|²/m is 0.02 eV, as a mean over polarisations (0.06 along a, 0.01 along b and 0.00 along c). The first transition at that point whose mean Kane energy is 1 eV or more lies 2.00 eV higher.", "The polarisations' onsets lie close together: their spread, from where one reaches 1 per μm to where all do, is 0.02 eV.", "Up to 9 eV, the mean ε₂, smoothed, has peaks of 1.1 at 2.4 eV, 3.9 at 3.2 eV, 16 at 4.1 eV and 6.0 at 5.5 eV.", "Light of 589 nm lies above the direct gap, so the index there is the real part of a complex one, which we haven't tested and which can change fast with the wavelength. The mean index rises by 0.0263 from 656 to 486 nm, for an Abbe number of 76.6, which doesn't count, since the crystal absorbs at or near those wavelengths.", "Sunlight (AM1.5G) offers 15.8 mA/cm² above the band gap of 1.95 eV, of which a film 500 nm thick on a mirror, with no reflection at its front, absorbs 14.0. With only the radiative loss of a perfect absorber with that gap, a film's efficiency would be 21.1%.", "The remaining notes are on the crystal's structure and ground state.", "The crystal's structure is within 0.1 Å of space group P6_3mc.", "The crystal's relaxation began in space group P6_3mc with 26 atoms in the primitive cell, and didn't keep that symmetry.", "Started from a learned potential's guess instead, DFT relaxes the crystal into another form, with space group Cmc2_1 and 12.08 Å³ per atom, which is 5 meV per atom lower, and which the energy above the hull doesn't count."]}, "run_times": {"this_property": ["HSE06 single point with band energies (26 atoms, 24 k-points, bands at 5 k-points, spin-polarised): 2.5 min on 16 vCPUs (AMD EPYC).", "PBEsol+U single point, 2 runs (26 atoms, 12 k-points, spin-polarised): 18 to 30 s each on 4 vCPUs (AMD EPYC).", "PBEsol+U search for the lowest filling of the orbitals (26 atoms, 12 k-points, spin-polarised, light settings): 3.0 min on 4 vCPUs (AMD EPYC).", "HSE06 single point with band energies (26 atoms, 24 k-points, bands at 5 k-points, spin-polarised): 9.1 min on 16 vCPUs (AMD EPYC).", "r²SCAN+U single point with independent-particle optics, 2 runs (26 atoms, 144 k-points, spin-polarised): 3.4 min (1 k-point for the optics, 86 empty bands) and 30 min (118 empty bands) on 16 vCPUs (AMD EPYC).", "Together these used 12 vCPU-hours."]}}